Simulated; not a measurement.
{"formula": "Mg4Ir2In5", "space_group": "P2/m", "property": "optical response and colour of a metal", "method": {"name": "r²SCAN", "program": "dft", "known_error": "In our tests on 21 metals, its reflectance near 633 nm missed the measured one by 4 percentage points in the median, but by 19 to 28 in copper, TiN and AuAl₂, and in an earlier test by 38 in VN."}, "notes": ["The spectrum is that of independent particles, without local fields or spin–orbit coupling. The free electrons' damping isn't calculated, but taken as 0.1 eV. The transitions between bands are smeared by 0.1 eV, and their lifetimes, which would smooth peaks and dips, are left out.", "A reflectance is a flat surface's at normal incidence, and the colour is that of its mirror reflection in daylight. They and ε are means over polarisations. The film is free-standing and has that mean ε, and the sunlight is AM1.5G. The sphere is far smaller than the wavelength, and a value for a range is a mean over photon energy.", "The lowest plasmon is taken as the first energy at which ε₁ rises through zero with an ε₂ under 2, or under 5 if that zero is sharp. The strongest peak of energy loss can lie far higher. Over 8 eV ε₁ often grazes zero, so the plasmon can be many eV wide, and another zero could have counted. Its energy hasn't been tested against measurement."], "values": {"unscreened_plasma_energy_of_free_electrons_eV": 4.94, "least_unscreened_plasma_energy_over_polarisations_eV": 4.46, "polarisation_of_plasmon_and_onset": "in the direction in which the crystal conducts best", "lowest_plasmon_eV": 11.4, "interband_onset_eV": null, "reflectance_percent": {"450 nm": 65, "550 nm": 71, "633 nm": 72, "650 nm": 72}, "permittivity_at_633_nm": {"ε1": -17, "ε2": 23}, "interband_ε2": {"0.5 eV": 140, "0.75 eV": 77, "1 eV": 60, "1.25 eV": 39, "1.5 eV": 30, "2 eV": 22, "3 eV": 12, "5 eV": 3.9}, "plasmonic_quality_−ε1/ε2_at_633_nm": 0.75, "colour_CIELAB": {"L*": 87, "a*": 0, "b*": 4, "C*": 4}, "sunlight_absorbed_by_an_opaque_piece_percent": 26, "daylight_through_a_10_nm_film_percent": 20, "width_of_hyperbolic_range_eV": 0.0, "absorption_of_a_small_sphere_in_water_um2_per_um3": {"400 to 700 nm": 14, "700 to 1350 nm": 3.0}, "mean_interband_ε2_from_800_to_2500_nm": 63}, "structure": {"cell": {"a": 7.599, "b": 3.123, "c": 9.639, "beta": 92.2}, "sites": [["Mg", "2m", 0.3054, 0, 0.1427], ["Mg", "2m", 0.3096, 0, 0.5601], ["Ir", "2n", 0.4162, 0.5, 0.3523], ["In", "1b", 0, 0.5, 0], ["In", "2n", 0.052, 0.5, 0.3388], ["In", "2n", 0.345, 0.5, 0.8487]], "relaxed_in": "r²SCAN", "starting_structure": "a calculated one from the Alexandria database"}, "ground_state": {"method": "r²SCAN", "program": "dft", "energy_above_hull_meV_per_atom": 71, "magnetic_order": "none"}, "notes_on_the_results": {"notes": ["The free electrons' plasma energy is 4.94 eV (5.2 along a, 5.1 along b and 4.5 along c). The plasmon is given for light polarised in the direction in which the crystal conducts best. With the transitions between bands, the lowest plasmon lies at 11.40 eV, where that polarisation's ε₁ rises through zero and ε₂, with the free electrons' part, is 0.75.", "For light polarised in the direction in which the crystal conducts best, the ε₂ of the transitions between bands is already over 1 at 0.3 eV, the lowest energy that is looked at, so no onset is given. A clear window, in which it stays under 1 just above the plasmon, is looked for only where the plasmon lies under 5 eV.", "At 633 nm, depending on the polarisation, the reflectance runs from 68 to 75%, a contrast of 7 points.", "The absorption of a small sphere of it in water has no strong, clear peak between 0.5 and 5 eV, but rises to 127 μm² per μm³ by 5 eV. The sphere's plasmon needs ε₁ near −3.5 and a small ε₂."]}, "run_times": {"this_property": ["r²SCAN single point with independent-particle optics (11 atoms, 252 k-points, 63-point k-mesh for the optics, 148 bands, k·p interpolation between the k-points): 33 s on 16 vCPUs (AMD EPYC)."]}}